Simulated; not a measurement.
{"formula": "Sc7Zr5", "space_group": "Cm", "property": "electric field gradients and quadrupole couplings", "method": {"name": "r²SCAN", "program": "dft", "known_error": "In our tests on 74 crystals, none a known magnet or with a U, 83 quadrupole couplings lay typically 10% from the measured ones, but small ones can be far off, and in four salts with nearly degenerate d orbitals Fe's Mössbauer splittings were mostly 1.6 to 3 times too large."}, "notes": ["The gradients are for atoms at rest. Vzz is the tensor's principal value of largest size. A coupling is the size of eQVzz/h, for the isotope's tabulated quadrupole moment Q (Stone, IAEA, INDC(NDS)-0833, 2021). A site's number counts its element's sites in the structure's order.", "The gradients are those of the magnetic state, whose order, uneven filling of the orbitals or slight distortion can give a site a gradient or an asymmetry that the structure's symmetry forbids. Where it makes a site's atoms differ, the largest is given. An NQR line leaves out the hyperfine field of that order, which would split it."], "caution": "The crystal's structure or ground state is in some doubt; see the notes after the results.", "values": {"sites": {"Sc1": {"Vzz_1e21_V_per_m2": 0.63, "asymmetry": 0.18, "Vzz_axis": "towards a neighbouring Sc", "isotope": "45Sc", "quadrupole_coupling_size_MHz": 3.37, "highest_NQR_line_MHz": 0.72}, "Sc2": {"Vzz_1e21_V_per_m2": 0.73, "asymmetry": 0.67, "Vzz_axis": "at 47° to its shortest bond (to Sc)", "isotope": "45Sc", "quadrupole_coupling_size_MHz": 3.91, "highest_NQR_line_MHz": 0.797}, "Sc3": {"Vzz_1e21_V_per_m2": 1.24, "asymmetry": 0.63, "Vzz_axis": "towards a neighbouring Sc", "isotope": "45Sc", "quadrupole_coupling_size_MHz": 6.62, "highest_NQR_line_MHz": 1.36}, "Sc4": {"Vzz_1e21_V_per_m2": -0.4, "asymmetry": 0.28, "Vzz_axis": "along its bonds to Sc and Zr", "isotope": "45Sc", "quadrupole_coupling_size_MHz": 2.12, "highest_NQR_line_MHz": 0.45}, "Sc5": {"Vzz_1e21_V_per_m2": -0.18, "asymmetry": 0.31, "Vzz_axis": "at 60° to its shortest bond (to Zr)", "isotope": "45Sc", "quadrupole_coupling_size_MHz": 0.97, "highest_NQR_line_MHz": 0.206}, "Sc6": {"Vzz_1e21_V_per_m2": -0.73, "asymmetry": 0.11, "Vzz_axis": "towards a neighbouring Zr", "isotope": "45Sc", "quadrupole_coupling_size_MHz": 3.9, "highest_NQR_line_MHz": 0.834}, "Sc7": {"Vzz_1e21_V_per_m2": -0.25, "asymmetry": 0.23, "Vzz_axis": "at 14° to its shortest bond (to Zr)", "isotope": "45Sc", "quadrupole_coupling_size_MHz": 1.33, "highest_NQR_line_MHz": 0.283}, "Zr1": {"Vzz_1e21_V_per_m2": 1.52, "asymmetry": 0.52, "isotope": "91Zr", "quadrupole_coupling_size_MHz": 6.47, "highest_NQR_line_MHz": 1.85}, "Zr2": {"Vzz_1e21_V_per_m2": 0.88, "asymmetry": 0.43, "isotope": "91Zr", "quadrupole_coupling_size_MHz": 3.77, "highest_NQR_line_MHz": 1.09}, "Zr3": {"Vzz_1e21_V_per_m2": -1.9, "asymmetry": 0.16, "isotope": "91Zr", "quadrupole_coupling_size_MHz": 8.07, "highest_NQR_line_MHz": 2.41}, "Zr4": {"Vzz_1e21_V_per_m2": -1.16, "asymmetry": 0.05, "isotope": "91Zr", "quadrupole_coupling_size_MHz": 4.95, "highest_NQR_line_MHz": 1.48}, "Zr5": {"Vzz_1e21_V_per_m2": 1.29, "asymmetry": 0.68, "isotope": "91Zr", "quadrupole_coupling_size_MHz": 5.51, "highest_NQR_line_MHz": 1.54}}}, "structure": {"cell": {"a": 13.763, "b": 4.561, "c": 10.295, "beta": 116.65}, "sites": [["Sc", "2a", 0, 0, 0], ["Sc", "2a", 0.0744, 0, 0.7396], ["Sc", "2a", 0.16, 0, 0.4885], ["Sc", "2a", 0.3258, 0, 0.9981], ["Sc", "2a", 0.4117, 0, 0.7383], ["Sc", "2a", 0.74, 0, 0.7374], ["Sc", "2a", 0.9093, 0, 0.2457], ["Zr", "2a", 0.243, 0, 0.2435], ["Zr", "2a", 0.4888, 0, 0.4927], ["Zr", "2a", 0.5836, 0, 0.2447], ["Zr", "2a", 0.6627, 0, 0.0032], ["Zr", "2a", 0.8277, 0, 0.4873]], "relaxed_in": "r²SCAN", "starting_structure": "a calculated one from the Alexandria database"}, "ground_state": {"method": "r²SCAN", "program": "dft", "energy_above_hull_meV_per_atom": 69, "magnetic_order": "ferrimagnetic", "kind_of_order_is_decided_in_this_method": false}, "notes_on_the_results": {"notes": ["At Zr1, Zr2, Zr3, Zr4 and Zr5, a coarser mesh of k-points may change the gradient by up to a quarter, or by 0.04 × 10²¹ V/m² where it is small.", "The remaining notes are on the crystal's structure and ground state.", "Another structure of this formula, one from our own calculations in space group P1, lies 58 meV per atom below the crystal.", "The magnetic order is undecided, since the lowest states are too close to rank with confidence. DFT often gives a metal weak moments that the real one lacks, so this one's may not be real."]}, "run_times": {"this_property": ["r²SCAN single point with electric field gradients, 2 runs (12 atoms, spin-polarised): 3.0 min (300 k-points) and 5.7 min (735 k-points) on 16 vCPUs (AMD EPYC)."]}}